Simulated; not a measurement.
{"formula": "CsRb2Ga3F12", "space_group": "R-3m", "property": "band gap", "method": {"name": "HSE06, without phonons or spin–orbit coupling, but for the values that name the coupling", "program": "dft"}, "notes": ["Coordinates of k are in the reciprocal axes of the conventional cell."], "structure": {"cell": {"a": 7.355, "c": 18.734}, "sites": [["Cs", "3a", 0, 0, 0], ["Rb", "6c", 0, 0, 0.3788], ["Ga", "9d", 0.5, 0, 0.5], ["F", "18h", 0.1275, 0.8725, 0.1479], ["F", "18h", 0.134, 0.866, 0.739]], "relaxed_in": "r²SCAN", "starting_structure": "a calculated one from the Alexandria database"}, "values": {"band_gap_eV": 7.6, "gap_type": "indirect", "valence_top_at": "zone-boundary point k = (0, 0.5, 1)", "conduction_bottom_at": "Γ", "least_direct_gap_eV": 7.63, "least_direct_gap_at": "Γ", "band_gap_with_spin_orbit_eV": 7.56}, "ground_state": {"method": "r²SCAN", "program": "dft", "energy_above_hull_meV_per_atom": 31, "band_gap_eV": 6.24, "magnetic_order": "none"}, "notes_on_the_results": {"notes": ["The gap with spin–orbit coupling is HSE06's, less the 0.04 eV that the coupling takes from the gap in r²SCAN on this structure.", "In r²SCAN the coupling makes the gap direct."], "on_the_method": {"known_error": "In our tests on 19 halides to which it gave over 6 eV, HSE06 was 2 eV narrower than the measured gap on average."}}, "run_times": {"this_property": ["HSE06 single point with band energies (18 atoms, 16 k-points, bands at 3 k-points): 36 s on 16 vCPUs (Intel Xeon).", "r²SCAN+SOC single point with band energies (18 atoms, 3×3×3 k-mesh, with a search for the band edges over many further k-points): 13 s on 16 vCPUs (Intel Xeon).", "Together these used 13 vCPU-minutes.", "Of these, the runs added for a study of the band edges with spin–orbit coupling (methods run: r²SCAN+SOC) used 3.5 vCPU-minutes.", "A calculation may also rest on runs that weren't added for it."]}}